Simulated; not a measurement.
{"formula": "Rb3Tl3PbCl8", "space_group": "R-3m", "property": "spin–orbit splittings at the band edges", "method": {"name": "r²SCAN with spin–orbit coupling", "program": "dft", "known_error": "In our tests on 11 semiconductors with no atom heavier than tellurium, r²SCAN's split-off energies were typically 5% under the measured ones (in Carrier and Wei, arXiv:cond-mat/0403409), while its gaps are usually too narrow, and its spin splittings have had only one test against measurement (Sakano et al., arXiv:1205.3005)."}, "notes": ["The bands, and so the gap, were made self-consistent with spin–orbit coupling, with no atom moved.", "The crystal has an inversion, which with time reversal keeps every level twofold, so no band's spins are split.", "The ground state's gap with the coupling is from another run, whose band edges were sought in another way.", "Coordinates of k are in the reciprocal axes of the conventional cell.", "The remaining notes are on the crystal's structure and ground state.", "Without spin–orbit coupling, the gap in r²SCAN+rVV10 of a halide of Tl or Pb is typically about 10% too narrow.", "With spin–orbit coupling a gap in r²SCAN+rVV10 is usually too narrow, so it needn't be nearer the real one than the gap without."], "values": {"r²SCAN_gap_without_the_coupling_eV": 3.96, "r²SCAN_gap_with_the_coupling_eV": 3.64, "valence_top_at": "near k = (0.08, 0.29, 1.42)", "conduction_bottom_at": "zone-boundary point k = (0, 0, 1.5)", "valence_spin_splitting_meV": 0, "valence_spin_splitting_coefficient_α_eV_Å": 0, "conduction_spin_splitting_meV": 0, "conduction_spin_splitting_coefficient_α_eV_Å": 0}, "structure": {"cell": {"a": 9.007, "c": 22.769}, "sites": [["Rb", "9d", 0.5, 0, 0.5], ["Tl", "9e", 0.5, 0, 0], ["Pb", "3a", 0, 0, 0], ["Cl", "6c", 0, 0, 0.2515], ["Cl", "18h", 0.1511, 0.8489, 0.0744]], "relaxed_in": "r²SCAN+rVV10", "starting_structure": "a calculated one from the Alexandria database"}, "ground_state": {"method": "r²SCAN+rVV10", "program": "dft", "energy_above_hull_meV_per_atom": 47, "magnetic_order": "none"}, "notes_on_the_results": {"notes": ["Without the coupling, neither edge is a threefold level that lies clear of the other bands, so no split-off energy is given."]}, "run_times": {"this_property": ["r²SCAN single point, 2 runs (15 atoms): 10 s (16 k-points) and 21 s (4×4×4 k-mesh) on 4 vCPUs (Intel Xeon).", "r²SCAN single point with band energies (15 atoms, 16 k-points, bands at 35 k-points): 7 s on 16 vCPUs (Intel Xeon).", "r²SCAN single point with band energies, 2 runs (15 atoms, 16 k-points): 13 s (bands at 7 k-points) and 27 s (bands at 23 k-points) on 4 vCPUs (Intel Xeon).", "r²SCAN+SOC single point with band energies (15 atoms, 16 k-points, with a search for the band edges over many further k-points): 17 s on 16 vCPUs (Intel Xeon).", "Together these used 11 vCPU-minutes."]}}